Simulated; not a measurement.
{"formula": "BaAg3F12", "space_group": "R-3c", "property": "plasma frequency and Fermi velocity", "method": {"name": "r²SCAN", "program": "The DFT code and BoltzTraP2 26.3.1", "known_error": "In our tests on 28 metals, its plasma frequencies missed the measured ones by 13% in the median and were mostly too high, most of all in the magnets Fe and FeSn, at 1.7 and 2.6 times the measured."}, "notes": ["BoltzTraP2 interpolated the bands from 396 irreducible k-points. The sums over the Fermi surface are at 300 K, without spin–orbit coupling. The plasma frequency is Drude's, unscreened. All electrons are taken to have one mean free path λ, which isn't calculated. Correlations that make electrons heavier are left out.", "These are the figures of the magnetic order that is given, and can change much with that order.", "The remaining notes are on the crystal's structure and ground state.", "Without a U, r²SCAN can turn an insulating oxide or halide with moments into a metal.", "r²SCAN can give a metal moments that are too large, or that the real one lacks, and can choose the wrong order."], "structure": {"cell": {"a": 10.433, "c": 14.752}, "sites": [["Ag", "18e", 0.364, 0, 0.25], ["Ba", "6a", 0, 0, 0.25], ["F", "36f", 0.0284, 0.5097, 0.9167], ["F", "36f", 0.0836, 0.1834, 0.5892]], "relaxed_in": "r²SCAN", "starting_structure": "a calculated one from the Alexandria database"}, "values": {"plasma_frequency_eV": 0.49, "rms_fermi_velocity_1e5_m_per_s": 0.48, "resistivity_times_mean_free_path_1e-16_ohm_m2": 109, "lowest_plasma_frequency_eV": 0.23, "highest_plasma_frequency_eV": 0.79, "resistivity_times_mean_free_path_along_best_axis_1e-16_ohm_m2": 45.0, "resistivity_times_mean_free_path_along_worst_axis_1e-16_ohm_m2": 382, "spin_polarisation_of_current_percent": -100}, "ground_state": {"method": "r²SCAN", "program": "dft", "energy_above_hull_meV_per_atom": 54, "magnetic_order": "ferromagnetic", "kind_of_order_is_decided_in_this_method": false}, "notes_on_the_results": {"notes": ["The plasma frequency is 0.23 eV in the ab plane and 0.79 along c, with a root mean square of 0.49.", "The resistivity times λ is 382 × 10⁻¹⁶ Ω m² in the ab plane and 45.0 along c, with a harmonic mean of 109.", "The mean plasma frequency is 0.01 eV for the majority spin and 0.49 eV for the minority spin, which add in squares. In these sums the two spins have 0.00 and 0.59 states per eV and atom. With one relaxation time, the current's spin polarisation is 100%, in favour of the minority spin.", "The remaining notes are on the crystal's structure and ground state.", "The ground state's Fermi level lies less than 0.1 eV below a gap of about 2.0 eV, with 2 holes between them for every 32 atoms."]}, "run_times": {"this_property": ["r²SCAN single point with band energies, 11 runs (32 atoms, 200 k-points, spin-polarised): from 35 s (bands at 26 k-points) to 2.0 min (bands at 160 k-points) on 16 vCPUs (AMD EPYC), summing to 16 min.", "BoltzTraP2, band interpolation and Boltzmann transport, 4 runs (32 atoms, 30 bands): from 5 s (26 irreducible k-points) to 6 s (396 irreducible k-points) on 4 vCPUs (Intel Xeon), summing to 21 s.", "Together these used 4.4 vCPU-hours."]}}